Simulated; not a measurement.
{"formula": "LiAg2CuBr4", "space_group": "Pmn2_1", "property": "relaxed structure and formation energy", "method": {"name": "r²SCAN+rVV10", "program": "dft"}, "notes": ["A learned potential took the relaxation's first steps, and DFT finished it. No distortion of lower symmetry was looked for, except any that an order of spins or orbitals brings, so the crystal may be unstable against one.", "The hull is built from a list of measured and predicted phases of these elements, in the same method. Most of those were relaxed by a learned potential and then loosely by DFT, which in a few left the potential's cell as it was.", "In our tests the cohesive energies of 22 transition metals missed by 0.4 eV per atom on average, and a compound carries its elements' errors in proportion.", "A label such as Br1 counts that element's sites, in the structure's order.", "The formation energy is relative to bcc Li, fcc Ag, fcc Cu and solid Br₂.", "Our list of phases has no other structure of this formula, so none was compared.", "r²SCAN binds monovalent Cu in halides too weakly against divalent Cu and the metal, by 0.3 to 0.5 eV for each Cu atom in our tests against measurement. So it makes the real CuCl, CuBr and CuI unstable, and halides with less Cu too stable.", "r²SCAN+rVV10 puts Cu's and Ag's filled d levels too high, so such a compound's gap is typically 1 to 2 eV too narrow, and can close."], "values": {"formation_energy_eV_per_atom": -0.683, "energy_above_hull_meV_per_atom": 57, "cohesive_energy_eV_per_atom": 2.94, "band_gap_eV": 1.43, "gap_is_direct": true, "least_direct_gap_eV": 1.43, "density_g_per_cm3": 4.81, "volume_Å3_per_atom": 26.13, "magnetic_order": "none", "dimensions_of_bonding": 3, "is_polar": true, "nearest_neighbours_Å": {"Cu–Br": 2.43, "Li–Br": 2.49, "Ag–Br": 2.66}, "neighbours": {"Li": "4 Br (1 at 2.49, 1 at 2.50 and 2 at 2.51 Å) [LiBr₄ tetrahedron]", "Ag": "4 Br (1 at 2.66, 2 at 2.69 and 1 at 2.70 Å) [AgBr₄ tetrahedron, angles 99 to 116°]", "Cu": "4 Br (2 at 2.43 and 2 at 2.44 Å) [CuBr₄ tetrahedron]", "Br1": "1 Cu at 2.43 Å, 1 Li at 2.50 Å and 2 Ag at 2.69 Å", "Br2": "1 Cu at 2.43 Å, 1 Li at 2.49 Å and 2 Ag at 2.69 Å", "Br3": "1 Cu at 2.44 Å, 1 Li at 2.51 Å and 2 Ag at 2.66 and 2.70 Å"}, "lowest_mixture_of_other_formulas": [{"formula": "AgBr", "space_group": "Fm-3m", "share_of_atoms": 0.5, "formation_energy_eV_per_atom": -0.436, "structure_is_from": "the Materials Project"}, {"formula": "LiBr", "space_group": "Fm-3m", "share_of_atoms": 0.25, "formation_energy_eV_per_atom": -1.736, "structure_is_from": "the Materials Project"}, {"formula": "Cu3Br4", "space_group": "P-43m", "share_of_atoms": 0.219, "formation_energy_eV_per_atom": -0.405, "structure_is_from": "OQMD"}, {"formula": "Cu", "share_of_atoms": 0.031}], "energy_above_that_mixture_meV_per_atom": 57}, "structure": {"cell": {"a": 8.182, "b": 7.367, "c": 6.935}, "sites": [["Li", "2a", 0, 0.1666, 0], ["Ag", "4b", 0.2484, 0.3177, 0.4823], ["Cu", "2a", 0, 0.8307, 0.4975], ["Br", "2a", 0, 0.1313, 0.6416], ["Br", "2a", 0, 0.8584, 0.148], ["Br", "4b", 0.2454, 0.6679, 0.5986]], "relaxed_in": "r²SCAN+rVV10", "before_relaxation": {"source": "a calculated one from the Alexandria database", "space_group": "Pmn2_1", "cell": {"a": 8.508, "b": 7.467, "c": 7.025}, "sites": [["Li", "2a", 0, 0.1598, 0], ["Ag", "4b", 0.2499, 0.3318, 0.4903], ["Cu", "2a", 0, 0.8413, 0.4974], ["Br", "2a", 0, 0.1438, 0.634], ["Br", "2a", 0, 0.8459, 0.1453], ["Br", "4b", 0.2426, 0.6821, 0.6023]]}}, "notes_on_the_results": {"notes": ["Through its 4 Br, Li shares corners with 8 Ag and 4 Cu. Through its 4 Br, Ag shares corners with 4 Li, 4 Ag (Ag–Br–Ag 98 to 110°) and 4 Cu. Through its 4 Br, Cu shares corners with 4 Li and 8 Ag.", "No moments survive from a start with parallel spins.", "The band gap is direct, at Γ."], "on_the_method": {"known_error": "On compounds with a large volume per atom in our tests, it missed measured formation enthalpies by 0.06 eV per atom and volumes by 1.7% on average. Its competing phases and elements may have used any of our builds. Put on one zero, their energies agreed within 0.13 meV per atom in nine of ten, but about one magnetic run in fifty ended in another state."}}, "run_times": {"relaxation_and_ground_state": ["The learned potential PET-MAD, first guess at the structure, which DFT may not use (16 atoms): 8 s on 4 vCPUs (AMD EPYC).", "r²SCAN+rVV10 single point (16 atoms, 24 k-points, spin-polarised): 34 s on 4 vCPUs (Intel Xeon).", "r²SCAN+rVV10 single point (16 atoms, 96 k-points): 12 s on 16 vCPUs (Intel Xeon).", "r²SCAN+rVV10 relaxation (16 atoms, 24 k-points, 6 steps): 14 s on 16 vCPUs (Intel Xeon).", "r²SCAN+rVV10 single point with band energies (16 atoms, 24 k-points, bands at 35 k-points): 18 s on 16 vCPUs (Intel Xeon).", "r²SCAN+rVV10 single point with band energies (16 atoms, 24 k-points, bands at 4 k-points): 18 s on 4 vCPUs (Intel Xeon).", "Together these used 16 vCPU-minutes."]}}